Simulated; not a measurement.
{"material": "amorphous Zn₀.₇Y₀.₃O₀.₇N₀.₃ on 4H-SiC", "family": "amorphous insulators on GaN and silicon carbide", "design": {"channel": "4H-SiC", "host": "Zn", "guest": "Y", "share": 0.3, "nitrogen": 0.3}, "what": "one periodic stack of amorphous Zn₀.₇Y₀.₃O₀.₇N₀.₃ and 4H-SiC(0001), with two interfaces", "formula": "Y18Zn42C120H24N22O48Si120", "method": "Quenched from the melt with the learned potential PET-MAD, and partly relaxed in r²SCAN with the channel's inner planes held. The barriers use this stack's line-up, HSE06 edges for the channel, and dielectric-dependent PBE0 edges for the vibrating glass. The channel is two mirrored halves, whose backs are capped with hydrogen and face each other across a gap.", "check_against_measurements": {"summary": "Barriers for holes were compared with 18 photoemission values from three groups, mostly of simple oxides on GaN. A change of insulator within one group's values was 0.63 eV off, against 1.03 eV for predicting no change, but among the metal oxides alone it was hardly better than predicting no change. Barriers for electrons failed the same check (1.6 eV off, no better than no change), and oxynitrides, the interface's own dipole and the other properties are unchecked.", "properties": {"barrier for holes": {"bar": "missed, with an error in a change of 0.63 eV, where 0.5 was allowed and predicting no change gives 1.03", "least_change_taken_as_resolved": "0.65 eV"}}, "failed": {"barrier for electrons": "an error in a change of 1.63 eV, against a bar of 0.50 and 1.60 for predicting no change"}}, "caveats": ["The hybrid's gaps of these glasses can miss those of real films by about 2 eV either way. Silica's is 9.9 eV against a measured 8.9 (Afanas'ev and Stesmans, 2000), and MgO's barriers on GaN are 2.3 eV for holes and 0.1 for electrons, against a measured 1.2 and 2.8 (Supardan and colleagues, 2019)."], "caution": "Some of these results are doubtful; see the notes after them.", "quench_ps": 13.8, "barriers_ev": {"electrons": -1.327, "holes": 0.872}, "r2scan_gap_at_one_k_point_ev": 0.019, "largest_force_left_ev_angstrom": 0.427, "structure_from_learned_potential": {"lattice_angstrom": [[9.228, 5.328, 0.0], [-9.228, 5.328, 0.0], [0.0, 0.0, 47.636]], "sites_fractional": [["Si", 0.9995, 0.5025, 0.5754], ["Si", 0.1704, 0.8337, 0.5757], ["Si", 0.0016, 0.0027, 0.5772], ["Si", 0.1649, 0.3332, 0.5765], ["Si", 0.3307, 0.6643, 0.5768], ["Si", 0.3336, 0.1675, 0.5787], ["Si", 0.4991, 0.5045, 0.5751], ["Si", 0.6647, 0.8332, 0.5744], ["Si", 0.5024, 0.0018, 0.5748], ["Si", 0.6706, 0.3406, 0.5752], ["Si", 0.8339, 0.6703, 0.5738], ["Si", 0.8312, 0.1658, 0.5748], ["C", 0.1669, 0.6667, 0.5624], ["C", 0.3347, 0.0022, 0.5628], ["C", 0.1679, 0.1684, 0.5632], ["C", 0.3304, 0.4995, 0.5624], ["C", 0.4973, 0.8322, 0.5622], ["C", 0.5002, 0.3354, 0.5632], ["C", 0.666, 0.6683, 0.5612], ["C", 0.8336, 0.0007, 0.5624], ["C", 0.6678, 0.1706, 0.5621], ["C", 0.8351, 0.5033, 0.5615], ["C", 0.004, 0.8373, 0.5624], ["C", 0.9986, 0.3339, 0.5627], ["Si", 0.1669, 0.6668, 0.5227], ["Si", 0.3332, 0.0006, 0.523], ["Si", 0.1672, 0.167, 0.5234], ["Si", 0.3325, 0.4996, 0.5228], ["Si", 0.4989, 0.8326, 0.5226], ["Si", 0.4994, 0.3332, 0.5231], ["Si", 0.6663, 0.6668, 0.5221], ["Si", 0.8338, 0.0002, 0.5226], ["Si", 0.6668, 0.1675, 0.5224], ["Si", 0.8336, 0.5004, 0.5222], ["Si", 0.0013, 0.8347, 0.5228], ["Si", 0.9999, 0.3334, 0.5227], ["C", 0.1667, 0.5, 0.5093], ["C", 0.3333, 0.8333, 0.5093], ["C", 0.1667, 1.0, 0.5093], ["C", 0.3333, 0.3333, 0.5093], ["C", 0.5, 0.6667, 0.5093], ["C", 0.5, 0.1667, 0.5093], ["C", 0.6667, 0.5, 0.5093], ["C", 0.8333, 0.8333, 0.5093], ["C", 0.6667, 1.0, 0.5093], ["C", 0.8333, 0.3333, 0.5093], ["C", 0.0, 0.6667, 0.5093], ["C", 0.0, 0.1667, 0.5093], ["Si", 0.1667, 0.5, 0.4696], ["Si", 0.3333, 0.8333, 0.4696], ["Si", 0.1667, 1.0, 0.4696], ["Si", 0.3333, 0.3333, 0.4696], ["Si", 0.5, 0.6667, 0.4696], ["Si", 0.5, 0.1667, 0.4696], ["Si", 0.6667, 0.5, 0.4696], ["Si", 0.8333, 0.8333, 0.4696], ["Si", 0.6667, 1.0, 0.4696], ["Si", 0.8333, 0.3333, 0.4696], ["Si", 0.0, 0.6667, 0.4696], ["Si", 0.0, 0.1667, 0.4696], ["C", 0.1667, 0.6667, 0.4563], ["C", 0.3333, 0.0, 0.4563], ["C", 0.1667, 0.1667, 0.4563], ["C", 0.3333, 0.5, 0.4563], ["C", 0.5, 0.8333, 0.4563], ["C", 0.5, 0.3333, 0.4563], ["C", 0.6667, 0.6667, 0.4563], ["C", 0.8333, 0.0, 0.4563], ["C", 0.6667, 0.1667, 0.4563], ["C", 0.8333, 0.5, 0.4563], ["C", 0.0, 0.8333, 0.4563], ["C", 0.0, 0.3333, 0.4563], ["Si", 0.1667, 0.6667, 0.4167], ["Si", 0.3333, 0.0, 0.4167], ["Si", 0.1667, 0.1667, 0.4167], ["Si", 0.3333, 0.5, 0.4167], ["Si", 0.5, 0.8333, 0.4167], ["Si", 0.5, 0.3333, 0.4167], ["Si", 0.6667, 0.6667, 0.4167], ["Si", 0.8333, 0.0, 0.4167], ["Si", 0.6667, 0.1667, 0.4167], ["Si", 0.8333, 0.5, 0.4167], ["Si", 0.0, 0.8333, 0.4167], ["Si", 0.0, 0.3333, 0.4167], ["C", 1.0, 0.5, 0.4036], ["C", 0.1667, 0.8333, 0.4036], ["C", 0.0, 0.0, 0.4036], ["C", 0.1667, 0.3333, 0.4036], ["C", 0.3333, 0.6667, 0.4036], ["C", 0.3333, 0.1667, 0.4036], ["C", 0.5, 0.5, 0.4036], ["C", 0.6667, 0.8333, 0.4036], ["C", 0.5, 1.0, 0.4036], ["C", 0.6667, 0.3333, 0.4036], ["C", 0.8333, 0.6667, 0.4036], ["C", 0.8333, 0.1667, 0.4036], ["Si", 1.0, 0.5, 0.3639], ["Si", 0.1667, 0.8333, 0.3639], ["Si", 0.0, 0.0, 0.3639], ["Si", 0.1667, 0.3333, 0.3639], ["Si", 0.3333, 0.6667, 0.3639], ["Si", 0.3333, 0.1667, 0.3639], ["Si", 0.5, 0.5, 0.3639], ["Si", 0.6667, 0.8333, 0.3639], ["Si", 0.5, 1.0, 0.3639], ["Si", 0.6667, 0.3333, 0.3639], ["Si", 0.8333, 0.6667, 0.3639], ["Si", 0.8333, 0.1667, 0.3639], ["C", 0.1667, 0.6667, 0.3506], ["C", 0.3333, 0.0, 0.3506], ["C", 0.1667, 0.1667, 0.3506], ["C", 0.3333, 0.5, 0.3506], ["C", 0.5, 0.8333, 0.3506], ["C", 0.5, 0.3333, 0.3506], ["C", 0.6667, 0.6667, 0.3506], ["C", 0.8333, 0.0, 0.3506], ["C", 0.6667, 0.1667, 0.3506], ["C", 0.8333, 0.5, 0.3506], ["C", 0.0, 0.8333, 0.3506], ["C", 0.0, 0.3333, 0.3506], ["H", 0.1667, 0.6667, 0.3282], ["H", 0.3333, 0.0, 0.3282], ["H", 0.1667, 0.1667, 0.3282], ["H", 0.3333, 0.5, 0.3282], ["H", 0.5, 0.8333, 0.3282], ["H", 0.5, 0.3333, 0.3282], ["H", 0.6667, 0.6667, 0.3282], ["H", 0.8333, 0.0, 0.3282], ["H", 0.6667, 0.1667, 0.3282], ["H", 0.8333, 0.5, 0.3282], ["H", 0.0, 0.8333, 0.3282], ["H", 0.0, 0.3333, 0.3282], ["Si", 0.9976, 0.5003, 0.9987], ["Si", 0.1683, 0.8398, 0.9997], ["Si", 0.0029, 0.0085, 0.0005], ["Si", 0.1682, 0.3375, 0.9983], ["Si", 0.3341, 0.6735, 0.9978], ["Si", 0.333, 0.1723, 0.0009], ["Si", 0.4969, 0.5027, 0.9999], ["Si", 0.6638, 0.8359, 0.0005], ["Si", 0.4977, 0.0077, 0.997], ["Si", 0.6631, 0.3413, 0.0001], ["Si", 0.832, 0.6728, 0.9998], ["Si", 0.8291, 0.1653, 0.0002], ["C", 0.1654, 0.6696, 0.0124], ["C", 0.3328, 0.0044, 0.0132], ["C", 0.1672, 0.1732, 0.0137], ["C", 0.3314, 0.5045, 0.0125], ["C", 0.4988, 0.8396, 0.0124], ["C", 0.4982, 0.3381, 0.0142], ["C", 0.6643, 0.669, 0.0133], ["C", 0.8322, 0.0015, 0.0138], ["C", 0.6653, 0.1722, 0.0125], ["C", 0.833, 0.5052, 0.0132], ["C", 0.0003, 0.8387, 0.0131], ["C", 0.9992, 0.3339, 0.0122], ["Si", 0.1666, 0.6671, 0.052], ["Si", 0.3335, 0.0003, 0.0525], ["Si", 0.1667, 0.1681, 0.0528], ["Si", 0.3327, 0.5008, 0.0522], ["Si", 0.4994, 0.8345, 0.052], ["Si", 0.4998, 0.3342, 0.0531], ["Si", 0.6661, 0.6667, 0.0527], ["Si", 0.8331, 0.0001, 0.0529], ["Si", 0.6661, 0.1674, 0.0522], ["Si", 0.8336, 0.5009, 0.0525], ["Si", 0.0002, 0.8341, 0.0526], ["Si", 0.0002, 0.3336, 0.0522], ["C", 0.1667, 0.5, 0.066], ["C", 0.3333, 0.8333, 0.066], ["C", 0.1667, 1.0, 0.066], ["C", 0.3333, 0.3333, 0.066], ["C", 0.5, 0.6667, 0.066], ["C", 0.5, 0.1667, 0.066], ["C", 0.6667, 0.5, 0.066], ["C", 0.8333, 0.8333, 0.066], ["C", 0.6667, 1.0, 0.066], ["C", 0.8333, 0.3333, 0.066], ["C", 0.0, 0.6667, 0.066], ["C", 0.0, 0.1667, 0.066], ["Si", 0.1667, 0.5, 0.1057], ["Si", 0.3333, 0.8333, 0.1057], ["Si", 0.1667, 1.0, 0.1057], ["Si", 0.3333, 0.3333, 0.1057], ["Si", 0.5, 0.6667, 0.1057], ["Si", 0.5, 0.1667, 0.1057], ["Si", 0.6667, 0.5, 0.1057], ["Si", 0.8333, 0.8333, 0.1057], ["Si", 0.6667, 1.0, 0.1057], ["Si", 0.8333, 0.3333, 0.1057], ["Si", 0.0, 0.6667, 0.1057], ["Si", 0.0, 0.1667, 0.1057], ["C", 0.1667, 0.6667, 0.119], ["C", 0.3333, 0.0, 0.119], ["C", 0.1667, 0.1667, 0.119], ["C", 0.3333, 0.5, 0.119], ["C", 0.5, 0.8333, 0.119], ["C", 0.5, 0.3333, 0.119], ["C", 0.6667, 0.6667, 0.119], ["C", 0.8333, 0.0, 0.119], ["C", 0.6667, 0.1667, 0.119], ["C", 0.8333, 0.5, 0.119], ["C", 0.0, 0.8333, 0.119], ["C", 0.0, 0.3333, 0.119], ["Si", 0.1667, 0.6667, 0.1586], ["Si", 0.3333, 0.0, 0.1586], ["Si", 0.1667, 0.1667, 0.1586], ["Si", 0.3333, 0.5, 0.1586], ["Si", 0.5, 0.8333, 0.1586], ["Si", 0.5, 0.3333, 0.1586], ["Si", 0.6667, 0.6667, 0.1586], ["Si", 0.8333, 0.0, 0.1586], ["Si", 0.6667, 0.1667, 0.1586], ["Si", 0.8333, 0.5, 0.1586], ["Si", 0.0, 0.8333, 0.1586], ["Si", 0.0, 0.3333, 0.1586], ["C", 1.0, 0.5, 0.1717], ["C", 0.1667, 0.8333, 0.1717], ["C", 0.0, 0.0, 0.1717], ["C", 0.1667, 0.3333, 0.1717], ["C", 0.3333, 0.6667, 0.1717], ["C", 0.3333, 0.1667, 0.1717], ["C", 0.5, 0.5, 0.1717], ["C", 0.6667, 0.8333, 0.1717], ["C", 0.5, 1.0, 0.1717], ["C", 0.6667, 0.3333, 0.1717], ["C", 0.8333, 0.6667, 0.1717], ["C", 0.8333, 0.1667, 0.1717], ["Si", 1.0, 0.5, 0.2114], ["Si", 0.1667, 0.8333, 0.2114], ["Si", 0.0, 0.0, 0.2114], ["Si", 0.1667, 0.3333, 0.2114], ["Si", 0.3333, 0.6667, 0.2114], ["Si", 0.3333, 0.1667, 0.2114], ["Si", 0.5, 0.5, 0.2114], ["Si", 0.6667, 0.8333, 0.2114], ["Si", 0.5, 1.0, 0.2114], ["Si", 0.6667, 0.3333, 0.2114], ["Si", 0.8333, 0.6667, 0.2114], ["Si", 0.8333, 0.1667, 0.2114], ["C", 0.1667, 0.6667, 0.2247], ["C", 0.3333, 0.0, 0.2247], ["C", 0.1667, 0.1667, 0.2247], ["C", 0.3333, 0.5, 0.2247], ["C", 0.5, 0.8333, 0.2247], ["C", 0.5, 0.3333, 0.2247], ["C", 0.6667, 0.6667, 0.2247], ["C", 0.8333, 0.0, 0.2247], ["C", 0.6667, 0.1667, 0.2247], ["C", 0.8333, 0.5, 0.2247], ["C", 0.0, 0.8333, 0.2247], ["C", 0.0, 0.3333, 0.2247], ["H", 0.1667, 0.6667, 0.2471], ["H", 0.3333, 0.0, 0.2471], ["H", 0.1667, 0.1667, 0.2471], ["H", 0.3333, 0.5, 0.2471], ["H", 0.5, 0.8333, 0.2471], ["H", 0.5, 0.3333, 0.2471], ["H", 0.6667, 0.6667, 0.2471], ["H", 0.8333, 0.0, 0.2471], ["H", 0.6667, 0.1667, 0.2471], ["H", 0.8333, 0.5, 0.2471], ["H", 0.0, 0.8333, 0.2471], ["H", 0.0, 0.3333, 0.2471], ["O", 0.3357, 0.4744, 0.8502], ["O", 0.2193, 0.4176, 0.7317], ["O", 0.9981, 0.5014, 0.61], ["O", 0.3355, 0.6744, 0.9639], ["Y", 0.3623, 0.3334, 0.9336], ["O", 0.6849, 0.3547, 0.6101], ["O", 0.6513, 0.4084, 0.8438], ["O", 0.0833, 0.1582, 0.6887], ["N", 0.7704, 0.9233, 0.6704], ["N", 0.2644, 0.1397, 0.8373], ["N", 0.4952, 0.0197, 0.9616], ["Zn", 0.5691, 0.4929, 0.6949], ["Zn", 0.2515, 0.0567, 0.874], ["O", 0.4925, 0.496, 0.9657], ["Y", 0.4324, 0.2611, 0.7638], ["N", 0.9209, 0.9459, 0.824], ["Y", 0.785, 0.3046, 0.9389], ["Zn", 0.7658, 0.3376, 0.6801], ["N", 0.5121, 0.442, 0.7317], ["Y", 0.1729, 0.523, 0.9342], ["Zn", 0.1046, 0.2563, 0.7626], ["Y", 0.5117, 0.3623, 0.6377], ["Zn", 0.6538, 0.5583, 0.8183], ["O", 0.2129, 0.857, 0.8572], ["Y", 0.8525, 0.2929, 0.8766], ["N", 0.6595, 0.5798, 0.6616], ["O", 0.0264, 0.2641, 0.8571], ["Zn", 0.9837, 0.3288, 0.6292], ["O", 0.5905, 0.5118, 0.9075], ["O", 0.8149, 0.4394, 0.9023], ["O", 0.2588, 0.0466, 0.675], ["Zn", 0.7583, 0.5498, 0.8811], ["Zn", 0.0326, 0.4237, 0.7995], ["O", 0.6937, 0.1254, 0.9061], ["O", 0.0063, 0.0239, 0.9664], ["N", 0.4225, 0.0042, 0.7946], ["O", 0.4996, 0.7765, 0.718], ["Zn", 0.0128, 0.6843, 0.7955], ["Zn", 0.3625, 0.5221, 0.811], ["Zn", 0.0641, 0.0123, 0.9145], ["Zn", 0.0087, 0.8406, 0.6275], ["Zn", 0.3474, 0.7662, 0.6981], ["O", 0.8366, 0.6775, 0.6075], ["O", 0.8151, 0.6649, 0.792], ["Y", 0.7544, 0.574, 0.7482], ["N", 0.9367, 0.8203, 0.7191], ["O", 0.9893, 0.3131, 0.916], ["N", 0.4752, 0.1101, 0.7346], ["O", 0.1498, 0.328, 0.6112], ["Zn", 0.9982, 0.6679, 0.9535], ["Zn", 0.0256, 0.6551, 0.8577], ["O", 0.1738, 0.3381, 0.9631], ["Zn", 0.331, 0.0196, 0.9447], ["O", 0.1465, 0.6319, 0.6984], ["Zn", 0.8635, 0.7876, 0.8506], ["Zn", 0.8739, 0.0793, 0.8389], ["Zn", 0.2968, 0.9793, 0.8241], ["Zn", 0.7743, 0.4089, 0.8112], ["Y", 0.4374, 0.5995, 0.7468], ["Y", 0.0171, 0.4109, 0.7166], ["Y", 0.5096, 0.6883, 0.6396], ["Zn", 0.4618, 0.1327, 0.6966], ["N", 0.1679, 0.1118, 0.766], ["O", 0.5161, 0.0099, 0.6089], ["O", 0.8191, 0.151, 0.9658], ["Y", 0.1679, 0.1795, 0.6427], ["N", 0.3352, 0.1659, 0.6146], ["N", 0.5777, 0.2064, 0.6633], ["O", 0.1775, 0.8266, 0.6107], ["Y", 0.1374, 0.6296, 0.6467], ["O", 0.8228, 0.16, 0.6102], ["O", 0.3073, 0.4654, 0.9073], ["N", 0.4842, 0.8108, 0.8927], ["O", 0.6564, 0.358, 0.966], ["N", 0.9904, 0.4919, 0.9629], ["Y", 0.7101, 0.8288, 0.796], ["Zn", 0.1829, 0.2686, 0.836], ["Zn", 0.6691, 0.1772, 0.63], ["O", 0.7071, 0.0158, 0.7792], ["O", 0.9605, 0.3334, 0.7624], ["Zn", 0.3066, 0.7789, 0.8798], ["O", 0.6666, 0.8358, 0.9663], ["Zn", 0.8893, 0.14, 0.6789], ["O", 0.3683, 0.7927, 0.6585], ["Zn", 0.6706, 0.5369, 0.9449], ["N", 0.8351, 0.6835, 0.9636], ["O", 0.1292, 0.593, 0.8863], ["Zn", 0.1724, 0.4375, 0.8765], ["O", 0.4319, 0.6934, 0.7889], ["O", 0.3255, 0.6554, 0.6111], ["O", 0.8357, 0.4665, 0.7153], ["Zn", 0.0875, 0.9805, 0.697], ["O", 0.6771, 0.7373, 0.7532], ["N", 0.9748, 0.5299, 0.8228], ["Zn", 0.2655, 0.3286, 0.7015], ["Zn", 0.8257, 0.7707, 0.6718], ["Zn", 0.3215, 0.7884, 0.7881], ["N", 0.999, 0.0039, 0.6133], ["Zn", 0.8215, 0.9723, 0.631], ["O", 0.1666, 0.8455, 0.9651], ["Y", 0.593, 0.9319, 0.9346], ["O", 0.3309, 0.1796, 0.9672], ["N", 0.7143, 0.1116, 0.8437], ["Zn", 0.5984, 0.053, 0.8119], ["Zn", 0.9804, 0.1694, 0.9422], ["O", 0.353, 0.3825, 0.6654], ["N", 0.9859, 0.7148, 0.6594], ["Zn", 0.8153, 0.5583, 0.6389], ["O", 0.8144, 0.1411, 0.7177], ["Y", 0.7122, 0.1837, 0.7534], ["Y", 0.7392, 0.9037, 0.7188], ["Zn", 0.9908, 0.6823, 0.7008], ["Zn", 0.0679, 0.9131, 0.7515], ["N", 0.9541, 0.3483, 0.6684], ["Y", 0.5044, 0.6174, 0.8796], ["O", 0.473, 0.4254, 0.7987], ["O", 0.6569, 0.8311, 0.6088], ["Zn", 0.8405, 0.8501, 0.9485], ["O", 0.6395, 0.7071, 0.839], ["N", 0.2603, 0.0889, 0.9124], ["O", 0.4998, 0.5195, 0.6092], ["O", 0.8771, 0.9698, 0.9159], ["N", 0.1512, 0.7815, 0.7668], ["O", 0.6807, 0.3555, 0.7751], ["Y", 0.3566, 0.9887, 0.6401], ["Zn", 0.6059, 0.9835, 0.873], ["Zn", 0.0924, 0.0459, 0.8029], ["Zn", 0.4553, 0.2946, 0.8341], ["Zn", 0.3273, 0.9536, 0.7532], ["O", 0.1697, 0.3599, 0.8001]]}, "structure_after_r2scan": {"lattice_angstrom": [[9.228, 5.328, 0.0], [-9.228, 5.328, 0.0], [0.0, 0.0, 47.636]], "sites_fractional": [["Si", 0.9996, 0.4987, 0.5748], ["Si", 0.1706, 0.8309, 0.5756], ["Si", 0.0026, 0.9996, 0.5771], ["Si", 0.1654, 0.3319, 0.5765], ["Si", 0.3322, 0.664, 0.576], ["Si", 0.3338, 0.1651, 0.5784], ["Si", 0.5013, 0.5048, 0.5759], ["Si", 0.6654, 0.8327, 0.5737], ["Si", 0.5024, 0.9993, 0.575], ["Si", 0.6716, 0.335, 0.5749], ["Si", 0.8339, 0.6684, 0.5745], ["Si", 0.8311, 0.162, 0.5746], ["C", 0.1668, 0.6641, 0.5622], ["C", 0.3347, 0.9998, 0.5628], ["C", 0.1682, 0.1669, 0.5633], ["C", 0.3321, 0.4981, 0.5627], ["C", 0.4978, 0.8311, 0.5618], ["C", 0.5018, 0.3349, 0.5639], ["C", 0.667, 0.6671, 0.5614], ["C", 0.835, 0.9986, 0.5621], ["C", 0.6675, 0.1668, 0.5618], ["C", 0.8352, 0.5012, 0.5618], ["C", 0.0039, 0.8342, 0.5626], ["C", 0.999, 0.3313, 0.5625], ["Si", 0.1668, 0.6663, 0.5226], ["Si", 0.3333, 0.0003, 0.523], ["Si", 0.1672, 0.1667, 0.5233], ["Si", 0.333, 0.4994, 0.5229], ["Si", 0.499, 0.8326, 0.5224], ["Si", 0.4998, 0.3334, 0.5233], ["Si", 0.6665, 0.6665, 0.5222], ["Si", 0.8342, 0.9999, 0.5225], ["Si", 0.6668, 0.1667, 0.5223], ["Si", 0.8337, 0.5003, 0.5223], ["Si", 0.0011, 0.834, 0.5228], ["Si", 0.9999, 0.3329, 0.5226], ["C", 0.1667, 0.5, 0.5093], ["C", 0.3333, 0.8333, 0.5093], ["C", 0.1667, 1.0, 0.5093], ["C", 0.3333, 0.3333, 0.5093], ["C", 0.5, 0.6667, 0.5093], ["C", 0.5, 0.1667, 0.5093], ["C", 0.6667, 0.5, 0.5093], ["C", 0.8333, 0.8333, 0.5093], ["C", 0.6667, 1.0, 0.5093], ["C", 0.8333, 0.3333, 0.5093], ["C", 0.0, 0.6667, 0.5093], ["C", 0.0, 0.1667, 0.5093], ["Si", 0.1667, 0.5, 0.4696], ["Si", 0.3333, 0.8333, 0.4696], ["Si", 0.1667, 1.0, 0.4696], ["Si", 0.3333, 0.3333, 0.4696], ["Si", 0.5, 0.6667, 0.4696], ["Si", 0.5, 0.1667, 0.4696], ["Si", 0.6667, 0.5, 0.4696], ["Si", 0.8333, 0.8333, 0.4696], ["Si", 0.6667, 1.0, 0.4696], ["Si", 0.8333, 0.3333, 0.4696], ["Si", 0.0, 0.6667, 0.4696], ["Si", 0.0, 0.1667, 0.4696], ["C", 0.1667, 0.6667, 0.4563], ["C", 0.3333, 0.0, 0.4563], ["C", 0.1667, 0.1667, 0.4563], ["C", 0.3333, 0.5, 0.4563], ["C", 0.5, 0.8333, 0.4563], ["C", 0.5, 0.3333, 0.4563], ["C", 0.6667, 0.6667, 0.4563], ["C", 0.8333, 0.0, 0.4563], ["C", 0.6667, 0.1667, 0.4563], ["C", 0.8333, 0.5, 0.4563], ["C", 0.0, 0.8333, 0.4563], ["C", 0.0, 0.3333, 0.4563], ["Si", 0.1667, 0.6667, 0.4167], ["Si", 0.3333, 0.0, 0.4167], ["Si", 0.1667, 0.1667, 0.4167], ["Si", 0.3333, 0.5, 0.4167], ["Si", 0.5, 0.8333, 0.4167], ["Si", 0.5, 0.3333, 0.4167], ["Si", 0.6667, 0.6667, 0.4167], ["Si", 0.8333, 0.0, 0.4167], ["Si", 0.6667, 0.1667, 0.4167], ["Si", 0.8333, 0.5, 0.4167], ["Si", 0.0, 0.8333, 0.4167], ["Si", 0.0, 0.3333, 0.4167], ["C", 1.0, 0.5, 0.4036], ["C", 0.1667, 0.8333, 0.4036], ["C", 0.0, 0.0, 0.4036], ["C", 0.1667, 0.3333, 0.4036], ["C", 0.3333, 0.6667, 0.4036], ["C", 0.3333, 0.1667, 0.4036], ["C", 0.5, 0.5, 0.4036], ["C", 0.6667, 0.8333, 0.4036], ["C", 0.5, 1.0, 0.4036], ["C", 0.6667, 0.3333, 0.4036], ["C", 0.8333, 0.6667, 0.4036], ["C", 0.8333, 0.1667, 0.4036], ["Si", 1.0, 0.5, 0.3639], ["Si", 0.1667, 0.8333, 0.3639], ["Si", 0.0, 0.0, 0.3639], ["Si", 0.1667, 0.3333, 0.3639], ["Si", 0.3333, 0.6667, 0.3639], ["Si", 0.3333, 0.1667, 0.3639], ["Si", 0.5, 0.5, 0.3639], ["Si", 0.6667, 0.8333, 0.3639], ["Si", 0.5, 1.0, 0.3639], ["Si", 0.6667, 0.3333, 0.3639], ["Si", 0.8333, 0.6667, 0.3639], ["Si", 0.8333, 0.1667, 0.3639], ["C", 0.1667, 0.6667, 0.3506], ["C", 0.3333, 0.0, 0.3506], ["C", 0.1667, 0.1667, 0.3506], ["C", 0.3333, 0.5, 0.3506], ["C", 0.5, 0.8333, 0.3506], ["C", 0.5, 0.3333, 0.3506], ["C", 0.6667, 0.6667, 0.3506], ["C", 0.8333, 0.0, 0.3506], ["C", 0.6667, 0.1667, 0.3506], ["C", 0.8333, 0.5, 0.3506], ["C", 0.0, 0.8333, 0.3506], ["C", 0.0, 0.3333, 0.3506], ["H", 0.1667, 0.6667, 0.3282], ["H", 0.3333, 0.0, 0.3282], ["H", 0.1667, 0.1667, 0.3282], ["H", 0.3333, 0.5, 0.3282], ["H", 0.5, 0.8333, 0.3282], ["H", 0.5, 0.3333, 0.3282], ["H", 0.6667, 0.6667, 0.3282], ["H", 0.8333, 0.0, 0.3282], ["H", 0.6667, 0.1667, 0.3282], ["H", 0.8333, 0.5, 0.3282], ["H", 0.0, 0.8333, 0.3282], ["H", 0.0, 0.3333, 0.3282], ["Si", 0.9998, 0.497, 0.9982], ["Si", 0.1678, 0.8355, 1.0], ["Si", 0.0029, 0.0043, 0.0006], ["Si", 0.1701, 0.3342, 0.9987], ["Si", 0.3333, 0.6687, 0.9977], ["Si", 0.3335, 0.1673, 0.0012], ["Si", 0.4978, 0.4993, 0.9997], ["Si", 0.6648, 0.8331, 0.0001], ["Si", 0.4972, 0.0021, 0.9969], ["Si", 0.6633, 0.3359, 0.9996], ["Si", 0.8335, 0.6689, 0.9998], ["Si", 0.8294, 0.1627, 0.9998], ["C", 0.1653, 0.6657, 0.0124], ["C", 0.3332, 0.9997, 0.0133], ["C", 0.1674, 0.1691, 0.0137], ["C", 0.3324, 0.5011, 0.0125], ["C", 0.4983, 0.8339, 0.0123], ["C", 0.4989, 0.3343, 0.0139], ["C", 0.6644, 0.6657, 0.0131], ["C", 0.8321, 0.9989, 0.0134], ["C", 0.6649, 0.1676, 0.0121], ["C", 0.8329, 0.5001, 0.0127], ["C", 0.0001, 0.8351, 0.0131], ["C", 0.9996, 0.33, 0.0119], ["Si", 0.1667, 0.6665, 0.0521], ["Si", 0.3338, 0.9998, 0.0527], ["Si", 0.167, 0.1676, 0.0529], ["Si", 0.3332, 0.5005, 0.0523], ["Si", 0.4995, 0.8341, 0.0521], ["Si", 0.5003, 0.3339, 0.053], ["Si", 0.6665, 0.6665, 0.0526], ["Si", 0.8332, 1.0, 0.0528], ["Si", 0.666, 0.1666, 0.0522], ["Si", 0.8338, 0.5003, 0.0524], ["Si", 0.0002, 0.8337, 0.0527], ["Si", 0.0004, 0.3331, 0.0521], ["C", 0.1667, 0.5, 0.066], ["C", 0.3333, 0.8333, 0.066], ["C", 0.1667, 1.0, 0.066], ["C", 0.3333, 0.3333, 0.066], ["C", 0.5, 0.6667, 0.066], ["C", 0.5, 0.1667, 0.066], ["C", 0.6667, 0.5, 0.066], ["C", 0.8333, 0.8333, 0.066], ["C", 0.6667, 1.0, 0.066], ["C", 0.8333, 0.3333, 0.066], ["C", 0.0, 0.6667, 0.066], ["C", 0.0, 0.1667, 0.066], ["Si", 0.1667, 0.5, 0.1057], ["Si", 0.3333, 0.8333, 0.1057], ["Si", 0.1667, 1.0, 0.1057], ["Si", 0.3333, 0.3333, 0.1057], ["Si", 0.5, 0.6667, 0.1057], ["Si", 0.5, 0.1667, 0.1057], ["Si", 0.6667, 0.5, 0.1057], ["Si", 0.8333, 0.8333, 0.1057], ["Si", 0.6667, 1.0, 0.1057], ["Si", 0.8333, 0.3333, 0.1057], ["Si", 0.0, 0.6667, 0.1057], ["Si", 0.0, 0.1667, 0.1057], ["C", 0.1667, 0.6667, 0.119], ["C", 0.3333, 0.0, 0.119], ["C", 0.1667, 0.1667, 0.119], ["C", 0.3333, 0.5, 0.119], ["C", 0.5, 0.8333, 0.119], ["C", 0.5, 0.3333, 0.119], ["C", 0.6667, 0.6667, 0.119], ["C", 0.8333, 0.0, 0.119], ["C", 0.6667, 0.1667, 0.119], ["C", 0.8333, 0.5, 0.119], ["C", 0.0, 0.8333, 0.119], ["C", 0.0, 0.3333, 0.119], ["Si", 0.1667, 0.6667, 0.1586], ["Si", 0.3333, 0.0, 0.1586], ["Si", 0.1667, 0.1667, 0.1586], ["Si", 0.3333, 0.5, 0.1586], ["Si", 0.5, 0.8333, 0.1586], ["Si", 0.5, 0.3333, 0.1586], ["Si", 0.6667, 0.6667, 0.1586], ["Si", 0.8333, 0.0, 0.1586], ["Si", 0.6667, 0.1667, 0.1586], ["Si", 0.8333, 0.5, 0.1586], ["Si", 0.0, 0.8333, 0.1586], ["Si", 0.0, 0.3333, 0.1586], ["C", 1.0, 0.5, 0.1717], ["C", 0.1667, 0.8333, 0.1717], ["C", 0.0, 0.0, 0.1717], ["C", 0.1667, 0.3333, 0.1717], ["C", 0.3333, 0.6667, 0.1717], ["C", 0.3333, 0.1667, 0.1717], ["C", 0.5, 0.5, 0.1717], ["C", 0.6667, 0.8333, 0.1717], ["C", 0.5, 1.0, 0.1717], ["C", 0.6667, 0.3333, 0.1717], ["C", 0.8333, 0.6667, 0.1717], ["C", 0.8333, 0.1667, 0.1717], ["Si", 1.0, 0.5, 0.2114], ["Si", 0.1667, 0.8333, 0.2114], ["Si", 0.0, 0.0, 0.2114], ["Si", 0.1667, 0.3333, 0.2114], ["Si", 0.3333, 0.6667, 0.2114], ["Si", 0.3333, 0.1667, 0.2114], ["Si", 0.5, 0.5, 0.2114], ["Si", 0.6667, 0.8333, 0.2114], ["Si", 0.5, 1.0, 0.2114], ["Si", 0.6667, 0.3333, 0.2114], ["Si", 0.8333, 0.6667, 0.2114], ["Si", 0.8333, 0.1667, 0.2114], ["C", 0.1667, 0.6667, 0.2247], ["C", 0.3333, 0.0, 0.2247], ["C", 0.1667, 0.1667, 0.2247], ["C", 0.3333, 0.5, 0.2247], ["C", 0.5, 0.8333, 0.2247], ["C", 0.5, 0.3333, 0.2247], ["C", 0.6667, 0.6667, 0.2247], ["C", 0.8333, 0.0, 0.2247], ["C", 0.6667, 0.1667, 0.2247], ["C", 0.8333, 0.5, 0.2247], ["C", 0.0, 0.8333, 0.2247], ["C", 0.0, 0.3333, 0.2247], ["H", 0.1667, 0.6667, 0.2471], ["H", 0.3333, 0.0, 0.2471], ["H", 0.1667, 0.1667, 0.2471], ["H", 0.3333, 0.5, 0.2471], ["H", 0.5, 0.8333, 0.2471], ["H", 0.5, 0.3333, 0.2471], ["H", 0.6667, 0.6667, 0.2471], ["H", 0.8333, 0.0, 0.2471], ["H", 0.6667, 0.1667, 0.2471], ["H", 0.8333, 0.5, 0.2471], ["H", 0.0, 0.8333, 0.2471], ["H", 0.0, 0.3333, 0.2471], ["O", 0.3638, 0.4155, 0.8515], ["O", 0.2112, 0.3791, 0.7323], ["O", 0.9963, 0.4926, 0.61], ["O", 0.3318, 0.6642, 0.9638], ["Y", 0.367, 0.3173, 0.9341], ["O", 0.6895, 0.3418, 0.6098], ["O", 0.6532, 0.3749, 0.8467], ["O", 0.0775, 0.1505, 0.6899], ["N", 0.7463, 0.8571, 0.6682], ["N", 0.2749, 0.1052, 0.8396], ["N", 0.4933, 0.0017, 0.9609], ["Zn", 0.5577, 0.4279, 0.6948], ["Zn", 0.2398, 0.0111, 0.8757], ["O", 0.4932, 0.4882, 0.9654], ["Y", 0.4219, 0.1939, 0.767], ["N", 0.9088, 0.9124, 0.823], ["Y", 0.7992, 0.3102, 0.9372], ["Zn", 0.7593, 0.3458, 0.6784], ["N", 0.4821, 0.361, 0.7304], ["Y", 0.1808, 0.5117, 0.9334], ["Zn", 0.1086, 0.2155, 0.7609], ["Y", 0.5197, 0.3572, 0.6355], ["Zn", 0.6605, 0.5018, 0.817], ["O", 0.206, 0.8176, 0.8577], ["Y", 0.8844, 0.288, 0.876], ["N", 0.7023, 0.5021, 0.6669], ["O", 0.037, 0.2235, 0.8576], ["Zn", 0.9805, 0.3148, 0.6298], ["O", 0.6009, 0.4859, 0.9075], ["O", 0.8593, 0.449, 0.8998], ["O", 0.1929, 0.0041, 0.6647], ["Zn", 0.7774, 0.5432, 0.8808], ["Zn", 0.0332, 0.3761, 0.7983], ["O", 0.7025, 0.1295, 0.9039], ["O", 0.0051, 0.0152, 0.9662], ["N", 0.4059, 0.9489, 0.7945], ["O", 0.4866, 0.7006, 0.7164], ["Zn", 0.0031, 0.6205, 0.7941], ["Zn", 0.3773, 0.4757, 0.8125], ["Zn", 0.0515, 0.0027, 0.9137], ["Zn", 0.0191, 0.8376, 0.6297], ["Zn", 0.3382, 0.7062, 0.6983], ["O", 0.8358, 0.6724, 0.6086], ["O", 0.8209, 0.6244, 0.7917], ["Y", 0.7282, 0.4984, 0.7516], ["N", 0.9362, 0.7868, 0.7167], ["O", 0.0007, 0.2975, 0.9161], ["N", 0.4769, 0.0535, 0.7362], ["O", 0.1524, 0.3289, 0.6114], ["Zn", 0.0021, 0.6627, 0.9528], ["Zn", 0.0446, 0.6106, 0.8541], ["O", 0.179, 0.3327, 0.9635], ["Zn", 0.3259, 0.0032, 0.9447], ["O", 0.1366, 0.5784, 0.6936], ["Zn", 0.8572, 0.7535, 0.8488], ["Zn", 0.8669, 0.0546, 0.8356], ["Zn", 0.2902, 0.948, 0.8237], ["Zn", 0.7545, 0.3094, 0.8185], ["Y", 0.4277, 0.5348, 0.7492], ["Y", 0.0096, 0.3563, 0.7135], ["Y", 0.5111, 0.7014, 0.6391], ["Zn", 0.5018, 0.1033, 0.6994], ["N", 0.1624, 0.0622, 0.7646], ["O", 0.5138, 0.0029, 0.6091], ["O", 0.819, 0.1498, 0.9651], ["Y", 0.1691, 0.1776, 0.6432], ["N", 0.3379, 0.165, 0.6143], ["N", 0.5591, 0.1738, 0.6634], ["O", 0.1793, 0.8203, 0.6105], ["Y", 0.153, 0.6312, 0.644], ["O", 0.8241, 0.1516, 0.6095], ["O", 0.3255, 0.4579, 0.9078], ["N", 0.5083, 0.8058, 0.8897], ["O", 0.6574, 0.3439, 0.965], ["N", 0.997, 0.4872, 0.9621], ["Y", 0.6953, 0.7684, 0.7949], ["Zn", 0.1727, 0.2074, 0.8331], ["Zn", 0.6743, 0.1596, 0.6323], ["O", 0.6958, 0.9627, 0.7822], ["O", 0.9575, 0.2783, 0.762], ["Zn", 0.3219, 0.7511, 0.8771], ["O", 0.6662, 0.8309, 0.9659], ["Zn", 0.8562, 0.0845, 0.6784], ["O", 0.374, 0.7875, 0.6604], ["Zn", 0.6713, 0.5272, 0.9457], ["N", 0.8371, 0.6748, 0.9634], ["O", 0.154, 0.5543, 0.8813], ["Zn", 0.1954, 0.3914, 0.8758], ["O", 0.4259, 0.6467, 0.7903], ["O", 0.3286, 0.6587, 0.6105], ["O", 0.8403, 0.4283, 0.719], ["Zn", 0.062, 0.9578, 0.695], ["O", 0.6691, 0.6752, 0.7521], ["N", 0.9629, 0.4695, 0.823], ["Zn", 0.28, 0.2862, 0.7056], ["Zn", 0.8204, 0.7168, 0.6697], ["Zn", 0.3102, 0.7351, 0.7896], ["N", 0.0047, 0.9991, 0.6135], ["Zn", 0.8263, 0.9444, 0.6312], ["O", 0.1666, 0.8383, 0.9654], ["Y", 0.6139, 0.9357, 0.9323], ["O", 0.3331, 0.1667, 0.9674], ["N", 0.7261, 0.1176, 0.8401], ["Zn", 0.5856, 0.0071, 0.8115], ["Zn", 0.9894, 0.1663, 0.945], ["O", 0.3706, 0.3664, 0.6678], ["N", 0.9878, 0.6879, 0.658], ["Zn", 0.841, 0.5275, 0.6322], ["O", 0.7963, 0.0694, 0.7182], ["Y", 0.7147, 0.1299, 0.7546], ["Y", 0.7266, 0.8367, 0.7174], ["Zn", 0.9856, 0.6411, 0.7001], ["Zn", 0.0668, 0.8588, 0.7491], ["N", 0.9065, 0.2859, 0.6673], ["Y", 0.5223, 0.5982, 0.8796], ["O", 0.4972, 0.4172, 0.7893], ["O", 0.658, 0.8327, 0.608], ["Zn", 0.8392, 0.8398, 0.9489], ["O", 0.6339, 0.6559, 0.8369], ["N", 0.2476, 0.0679, 0.9129], ["O", 0.5055, 0.5228, 0.6105], ["O", 0.8611, 0.953, 0.916], ["N", 0.1433, 0.7239, 0.7651], ["O", 0.6727, 0.2903, 0.7792], ["Y", 0.358, 0.987, 0.6409], ["Zn", 0.6187, 0.9886, 0.8712], ["Zn", 0.0559, 0.9872, 0.7972], ["Zn", 0.4527, 0.2704, 0.8481], ["Zn", 0.3241, 0.8886, 0.7515], ["O", 0.1787, 0.3196, 0.7998]]}, "definitions": "The barrier for holes is the channel's valence edge less the insulator's, and that for electrons is the insulator's conduction edge less the channel's. By our own rule, the glass's valence edge passes over one filled level for every 20 anions, which in oxides usually puts it 0.2 to 0.7 eV under the highest, and with nitrogen can put it further. Its conduction edge passes over up to as many empty levels that are spread over fewer than ten atoms.", "notes_on_the_results": {"known_limit": "Against 12 measured cases on GaN and SiC, ten of this method's conduction edges were within about 0.8 eV, as often high as low. MgO's was about 3 eV too low, and that of an oxide of Al and Ti 1.5 eV too high. So a change in the barrier for electrons between insulators was no better than predicting none. "}, "run_times": ["r²SCAN and HSE06 on the channel's crystal (8 atoms): 8 s on 16 vCPUs (Intel Xeon).", "melt, quench and vibrations of the glass with PET-MAD, 6 runs (126 atoms): 3,114 to 3,399 s each on 4 vCPUs (AMD EPYC).", "r²SCAN relaxation of the glass in the DFT code, 6 runs (126 atoms): 199 to 712 s each on 16 vCPUs (AMD EPYC, Intel Xeon).", "levels of the glass in the DFT code, once with HSE06 and twice with dielectric-dependent PBE0, 6 runs (126 atoms): 423 to 978 s each on 16 vCPUs (AMD EPYC, Intel Xeon).", "melt and quench of the insulator on the channel with PET-MAD, 10 runs (298 atoms): 937 to 2,145 s each on 16 vCPUs (AMD EPYC).", "r²SCAN relaxation of the stack in the DFT code, 10 runs (394 atoms): 238 to 745 s each on 16 vCPUs (AMD EPYC, Intel Xeon)."]}